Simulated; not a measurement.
{"formula": "Cs4PbBr6", "space_group": "R-3c", "property": "the optical frequencies, with the atoms that move in each", "method": {"name": "lattice dynamics at Γ, starting from the crystal as relaxed in RPBE", "program": "our DFT code", "run_in": "RPBE", "as_run": ["Our DFT code calculated the vibrations at Γ by perturbation theory in RPBE, for the relaxed crystal."], "in_general": "The harmonic frequencies at the zone centre of the primitive cell are calculated in the ground state's own method and magnetic order, for a metal or an insulator. They leave out the longitudinal shift, anharmonicity and the rest of the zone, so they can't show that a crystal is stable. Against 15 or more crystals' measurements, r²SCAN's and HSE06's highest frequency was typically 2 or 3% off, more if soft. Our DFT code gives the force constants, or VASP the forces on displaced atoms, from which our own scripts take them. The scripts impose the crystal's symmetry and the acoustic sum rule, and find the modes."}, "notes": ["Our DFT code calculated the vibrations at Γ by perturbation theory in RPBE, for the relaxed crystal."], "caution": "Some of these results are doubtful; see the notes after them.", "values": {"lowest_optical_vibration_at_Γ_in_cm⁻¹": 17, "highest_vibration_at_Γ_without_the_longitudinal_shift_in_cm⁻¹": 108}, "structure": {"cell": {"a": 14.66, "c": 18.075}, "sites": [["Cs", "6a", 0, 0, 0.25], ["Cs", "18e", 0.3756, 0, 0.25], ["Pb", "6b", 0, 0, 0], ["Br", "36f", 0.0306, 0.187, 0.3999]], "relaxed_in": "RPBE", "starting_structure": "a measured one from the Crystallography Open Database"}, "notes_on_the_results": {"notes": ["Optical vibrations at Γ in cm⁻¹, each with the element that has the largest share of its kinetic energy: 17 (×2, 64% Cs), 23 (96% Cs), 24 (×2, 80% Cs), 27 (56% Cs), 27 (57% Cs), 27 (×2, 45% Br), 28 (×2, 98% Cs), 31 (×2, 60% Cs), 31 (96% Cs), 32 (68% Br), 33 (56% Br), 33 (64% Cs), 35 (96% Br), 35 (×2, 78% Cs), 37 (×2, 95% Cs), 39 (×2, 63% Cs), 40 (79% Cs), 40 (57% Br), 42 (×2, 79% Br), 43 (×2, 66% Cs), 44 (64% Br), 44 (88% Br), 49 (×2, 89% Br), 50 (×2, 62% Br), 51 (×2, 89% Br), 54 (66% Cs), 55 (×2, 75% Br), 60 (×2, 92% Br), 61 (×2, 85% Br), 65 (×2, 95% Br), 65 (61% Br), 71 (98% Br), 72 (100% Br), 73 (52% Cs), 74 (×2, 56% Pb), 78 (47% Pb), 83 (52% Pb), 84 (×2, 100% Br), 88 (×2, 52% Br), 91 (×2, 95% Br), 107 (99% Br), 108 (100% Br). In a polar crystal these are the transverse frequencies.", "The lowest frequency is too near zero to tell whether the crystal would distort, since for such a vibration a real one under 20 cm⁻¹ can't be told from an imaginary one.", "Each element's frequency in cm⁻¹, if one of its atoms moved in every primitive cell, all in step, with the other atoms held, as a root mean square over sites and directions: Cs 39, Pb 62 and Br 62. The root mean square of all the frequencies at Γ, with the three acoustic ones as zero, is 54 cm⁻¹."], "on_the_method": {"caveats": ["The lowest frequency is too near zero to tell whether the crystal would distort, since for such a vibration a real one under 20 cm⁻¹ can't be told from an imaginary one."]}}, "run_times": {"this_calculation": ["Our DFT code, RPBE DFPT Γ-point phonons with their ground state (22 atoms, 3×3×3 k-mesh): 79 s on 16 vCPUs (Intel Xeon)."]}}